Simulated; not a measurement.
{"formula": "AgAu3Ga", "space_group": "P2_1/m", "property": "Bader charges", "method": {"name": "r²SCAN, with Bader's analysis of the density", "program": "our DFT code", "known_error": "In our tests on over 100 crystals, our DFT code's and VASP's mean charges of an element differed by 0.01 e in the median, and by about 0.3 e at most, in perchlorates, where our DFT code's match a calculation with all the electrons."}, "notes": ["Sites are numbered by element in the order of the structure's list, and are given only where an element's atoms differ by 0.05 e or more.", "A Bader charge is not an oxidation state: in a salt it's usually smaller, and in an alloy it also counts how the atoms share the space.", "Our own script averages the atoms' charges, and gives any maximum of the density on a bond between two like atoms of a non-metal or metalloid to those atoms.", "Electrons between the atoms, as in an electride, count as an atom's unless the density has a maximum there.", "The values leave out spin–orbit coupling."], "caution": "The crystal's structure or ground state is in some doubt; see the notes after the results.", "values": {"mean_charges_e": {"Ag": 0.18, "Au": -0.29, "Ga": 0.69}, "charges_of_unlike_sites_e": {"Au1": -0.23, "Au2": -0.29, "Au3": -0.34}, "mean_basin_volumes_Å3": {"Ag": 15.8, "Au": 19.6, "Ga": 12.7}}, "structure": {"cell": {"a": 6.982, "b": 2.979, "c": 8.758, "beta": 106.55}, "sites": [["Ag", "2e", 0.0537, 0.25, 0.151], ["Au", "2e", 0.2172, 0.25, 0.724], ["Au", "2e", 0.6549, 0.25, -0.0409], ["Au", "2e", 0.7787, 0.25, 0.5572], ["Ga", "2e", 0.4599, 0.25, 0.308]], "relaxed_in": "r²SCAN", "starting_structure": "a calculated one from the Alexandria database"}, "ground_state": {"method": "r²SCAN", "program": "our DFT code", "energy_above_hull_meV_per_atom": 67, "magnetic_order": "none"}, "notes_on_the_results": {"notes": ["The remaining notes are on the crystal's structure and ground state.", "The crystal's relaxation moved far from the starting structure.", "Started from a learned potential's guess instead, DFT relaxes the crystal into another form, with space group P2_1/m and 18.08 Å³ per atom, which is 22 meV per atom lower, and which the energy above the hull doesn't count."]}, "run_times": {"this_property": ["Our DFT code, r²SCAN single point with Bader charges (10 atoms, 504 k-points): 20 s on 16 vCPUs (Intel Xeon)."]}}